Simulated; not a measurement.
{"formula": "Ba2AgTeO6", "space_group": "Fm-3m", "property": "optical response and colour of a metal", "method": {"name": "r²SCAN", "program": "dft", "known_error": "In our tests on 21 metals, its reflectance near 633 nm missed the measured one by 4 percentage points in the median, but by 19 to 28 in copper, TiN and AuAl₂, and in an earlier test by 38 in VN."}, "notes": ["The spectrum is that of independent particles, without local fields or spin–orbit coupling. The free electrons' damping isn't calculated, but taken as 0.1 eV. The transitions between bands are smeared by 0.1 eV, and their lifetimes, which would smooth peaks and dips, are left out.", "A reflectance is a flat surface's at normal incidence, and the colour is that of its mirror reflection in daylight. They and ε are means over polarisations. The film is free-standing and has that mean ε, and the sunlight is AM1.5G. The sphere is far smaller than the wavelength, and a value for a range is a mean over photon energy. The dip is the lowest clear local minimum from 390 to 750 nm, and its place is only rough.", "These are the figures of the magnetic order that is given, and can change much with that order. The plasma energy and colour can be far off if the moments are false.", "The lowest plasmon is taken as the first energy at which ε₁ rises through zero with an ε₂ under 2, or under 5 if that zero is sharp. The strongest peak of energy loss can lie far higher.", "The remaining notes are on the crystal's structure and ground state.", "Without a U, r²SCAN can turn an insulating oxide or halide with moments into a metal.", "r²SCAN can give a metal moments that are too large, or that the real one lacks, and can choose the wrong order."], "caution": "The crystal's structure or ground state is in some doubt; see the notes after the results.", "structure": {"cell": {"a": 8.353}, "sites": [["Ag", "4a", 0, 0, 0], ["Ba", "8c", 0.25, 0.25, 0.25], ["Te", "4b", 0.5, 0.5, 0.5], ["O", "24e", 0.2681, 0, 0]], "relaxed_in": "r²SCAN", "starting_structure": "a calculated one from the Alexandria database"}, "values": {"unscreened_plasma_energy_of_free_electrons_eV": 2.74, "lowest_plasmon_eV": 1.19, "interband_onset_eV": null, "width_of_clear_window_above_plasmon_eV": 0.0, "reflectance_percent": {"450 nm": 7, "550 nm": 1, "633 nm": 30, "650 nm": 30}, "permittivity_at_633_nm": {"ε1": -0.71, "ε2": 2.3}, "dip_in_reflectance": {"wavelength_nm": 550, "reflectance_percent": 1}, "interband_ε2": {"0.5 eV": 1.6, "0.75 eV": 3.6, "1 eV": 2.6, "1.25 eV": 1.6, "1.5 eV": 4.3, "2 eV": 1.8, "3 eV": 0.35, "5 eV": 2.1}, "plasmonic_quality_−ε1/ε2_at_633_nm": 0.3, "colour_CIELAB": {"L*": 35, "a*": 48, "b*": 8, "C*": 48}, "sunlight_absorbed_by_an_opaque_piece_percent": 73, "daylight_through_a_10_nm_film_percent": 93, "absorption_of_a_small_sphere_in_water_um2_per_um3": {"400 to 700 nm": 10, "700 to 1350 nm": 20}, "mean_interband_ε2_from_800_to_2500_nm": 2.7}, "ground_state": {"method": "r²SCAN", "program": "dft", "energy_above_hull_meV_per_atom": 7, "magnetic_order": "ferromagnetic", "kind_of_order_is_decided_in_this_method": false}, "notes_on_the_results": {"notes": ["With the transitions between bands, the lowest plasmon lies at 1.19 eV, where the mean ε₁ rises through zero and ε₂, with the free electrons' part, is 1.7.", "Up to 8 eV, the mean ε₂ of the transitions between bands has local peaks of 4.5 at 0.8 eV, 4.5 at 1.6 eV, 2.4 at 4.6 eV and 3.6 at 6.8 eV. It is already over 1 at 0.3 eV, the lowest energy that is looked at, so no onset is given. But it falls under 1 higher up. Counting only energies below 5 eV, it stays there longest from 2.09 eV, and that stretch ends at 3.50 eV. It is over 1 at the plasmon, so no clear window, in which it would stay under 1, opens there.", "Between 0.5 and 5 eV, a small sphere of it in water absorbs with its most prominent peak at 1.07 eV, where its cross-section for each volume is 44 μm² per μm³ and ε is −2.7 + 2.3i. The sphere's plasmon needs ε₁ near −3.5 and a small ε₂.", "The remaining notes are on the crystal's structure and ground state.", "The crystal lies 7 meV per atom above another structure of this formula, one from our own calculations in space group I4/m.", "The magnetic order is undecided, since the lowest states are too close to rank with confidence."]}, "run_times": {"this_property": ["r²SCAN single point with independent-particle optics (10 atoms, 9×9×9 k-mesh, 101 bands, k·p interpolation between the k-points, spin-polarised): 68 s on 4 vCPUs (Intel Xeon)."]}}